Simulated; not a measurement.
{"formula": "Y2CoIr3P4", "space_group": "P-4m2", "property": "magnetocrystalline anisotropy and orbital moments", "method": {"name": "r²SCAN with spin–orbit coupling, in the projected form, by second variation, summed by tetrahedra", "program": "dft", "known_error": "On 20 ferromagnetic metals in our tests, given their measured structures and orders, it had the measured easy direction for 16 and the anisotropy constant within a factor of two for 10, but another order can reverse its sign. r²SCAN has no unique form for spins that can tilt. On 60 random magnets with small cells, in the DFT code but with smearing, older PAW data and coarser k-meshes, the spin–orbit part in its multicollinear form, which we trust less, differed from the projected form's by a median of 21%, and had the other sign for 6. In the projected form, second variation came within 10% of self-consistent runs for 56 of the 58 of those that had both."}, "notes": ["In the calculated order, spins are opposed in all of the Co–Co pairs at 4.12 Å and in none at 5.83 Å. The real crystal's pattern can be another.", "With so heavy an element, second variation can be a third off a self-consistent result.", "The anisotropy is for 0 K, and includes the dipolar energy. We haven't tested the orbital moments against measurements.", "The remaining notes are on the crystal's structure and ground state.", "r²SCAN puts the magnetic metals Cr, Fe and Co too low in energy beside many of their compounds, so one that has been made can seem unstable, most of all where that element is among its competing phases.", "r²SCAN can give a metal moments that are too large, or that the real one lacks, and can choose the wrong order."], "values": {"anisotropy_constant_MJ_per_m3": 0.51, "anisotropy_energy_meV_per_magnetic_atom": 0.5, "easy_axis": "c", "direction_is_clear_of_the_k_point_error": true, "orbital_moments_μB": {"spins along c": {"Co": 0.035}, "spins along a": {"Co": 0.028}}}, "structure": {"cell": {"a": 4.119, "c": 9.311}, "sites": [["Y", "2g", 0, 0.5, 0.2554], ["Co", "1a", 0, 0, 0], ["Ir", "1b", 0.5, 0.5, 0], ["Ir", "2g", 0, 0.5, 0.6156], ["P", "1c", 0.5, 0.5, 0.5], ["P", "1d", 0, 0, 0.5], ["P", "2g", 0, 0.5, 0.87]], "relaxed_in": "r²SCAN", "starting_structure": "a calculated one from the Alexandria database"}, "ground_state": {"method": "r²SCAN", "program": "dft", "energy_above_hull_meV_per_atom": 75, "magnetic_order": "antiferromagnetic"}, "notes_on_the_results": {"notes": ["Spin–orbit coupling is added to the collinear state by second variation. In r²SCAN the spin moments within atomic spheres are Co ±1.22 μB.", "The easy axis is c. Spins at right angles to it, along a, cost 0.50 meV per magnetic atom more, so K = 0.51 MJ/m³, to within about 0.06 from the k-points and how they are summed.", "In meV per magnetic atom, the energy along a less that along c is made of +0.60 from spin–orbit coupling in second variation with smearing, −0.10 from removing the smearing and +0.00 from the dipolar fields between the atoms (without a sample's shape). Half the change in each element's spin–orbit energy is Y +0.02, Co −0.05, Ir +0.34, P +0.00. That splits what two elements cause together equally between them, and would add up to the first part if second order were exact. Here the shares add up to +0.31, which is far from it, so they are at best a rough guide to which element causes the anisotropy.", "Orbital moments are means over a site's atoms, projected on orthogonalised (Löwdin) atomic orbitals, in second variation, and positive where parallel to the atom's spin.", "The dipolar part is summed over the spin density of the run without spin–orbit coupling. It leaves out each atom's field on itself, taking an atom to be all the points that lie nearest to it.", "In its projected form, r²SCAN sees the spin density only along the direction that is being tested, so a tilt of the spins away from that direction has no exchange field.", "The finest k-mesh has 3,969 points. The directions' energies are summed on it by tetrahedra, which have no smearing but converge more slowly with the k-mesh. The density, the spin and orbital moments and the elements' shares have a Gaussian smearing of 0.1 eV. The PAW data and the cutoff, of 627 eV, are the defaults of the DFT code."]}, "run_times": {"this_property": ["r²SCAN single point (20 atoms, 147 k-points, spin-polarised): 2.2 min on 8 vCPUs (Intel Xeon).", "NumPy and SciPy, dipolar sum over the spin density: 24 s on 8 vCPUs (Intel Xeon).", "r²SCAN single point with force-theorem magnetic anisotropy, continued from the converged state, 2 runs (20 atoms, 147 k-points, spin-polarised): 11 min (1,176-point k-mesh for the non-self-consistent bands) and 22 min (3,969-point k-mesh for the non-self-consistent bands) on 8 vCPUs (Intel Xeon).", "Together these used 4.7 vCPU-hours."]}}